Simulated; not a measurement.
{"series": "Competing phases: rutile TiO₂ with 2 M for Ti and 2 N for O in 8 formula units, in the lowest arrangement found, stress-free", "what_changes": "M", "about": "These values are gathered from the members' own records, and the series may have further members that aren't given here. A pair of members is compared in the methods that have both. The methods disagree on it if two put it in opposite orders, each by more than any stated margin, and it's otherwise too close to tell if one is within that margin. Signs are counted likewise. A percentage is null where the mean size is within the margin. Agreement between methods doesn't show that they're right.", "quantities": [{"quantity": "the anatase phase's energy over the rutile one's, in meV per formula unit", "methods_and_checks": ["DFT in VASP at 0 K, in small ordered cells, from structures that the learned potential PET-MAD proposed. Each functional has its own relaxations, but for HSE06, which is on the r²SCAN+rVV10 structures. Of the checks against measurements that bear on such cells, r²SCAN+rVV10 passed none and missed 1, as the members' records say. A doped cell is one arrangement in one shape of cell, either of which can decide the sign of a change. Every method here puts undoped anatase, brookite and α-PbO₂-type TiO₂ below rutile, though all three are measured to lie above it."], "members": [{"member": "P", "note": "The rutile cell is partly rebuilt, since its framework has 2 bonds that the ideal phase lacks. From some starts the learned potential relaxed the anatase cell into another structure, which it put about 28 meV per formula unit lower, so that cell is probably only metastable.", "r²SCAN+rVV10": -65.6, "PBEsol": -91.2, "LDA": -74.7, "HSE06": -127.6}, {"member": "Sb", "note": "As the cell repeats, its added Sb atoms form endless rows of sites under 4.7 Å apart.", "r²SCAN+rVV10": 64.6, "PBEsol": -6.8, "LDA": 22.6, "HSE06": -26.6}, {"member": "Ta", "note": "As the cell repeats, its added Ta atoms form endless rows of sites under 4.7 Å apart.", "r²SCAN+rVV10": -27.9, "PBEsol": -83.5, "LDA": -60.0, "HSE06": -120.7}, {"member": "V", "note": "As the cell repeats, its added V atoms form endless rows of sites under 4.7 Å apart.", "r²SCAN+rVV10": -23.9, "PBEsol": -73.7, "LDA": -50.0, "HSE06": -102.0}], "agreement": {"margin": 1.5, "all methods": {"on_each_member's_sign": {"agree": 3, "disagree": 1}, "on_each_pair's_order": {"agree": 6, "disagree": 0}}, "PBEsol against r²SCAN+rVV10": {"on_each_member's_sign": {"agree": 3, "disagree": 1}, "on_each_pair's_order": {"agree": 6, "disagree": 0}, "mean_difference": -50.6, "mean_absolute_difference_as_percent_of_the_mean_size": 111.2, "mean_absolute_difference_in_changes_between_members_as_percent_of_their_mean_size": 36.3}, "LDA against r²SCAN+rVV10": {"on_each_member's_sign": {"agree": 4, "disagree": 0}, "on_each_pair's_order": {"agree": 6, "disagree": 0}, "mean_difference": -27.3, "mean_absolute_difference_as_percent_of_the_mean_size": 60.1, "mean_absolute_difference_in_changes_between_members_as_percent_of_their_mean_size": 26.5}, "HSE06 against r²SCAN+rVV10": {"on_each_member's_sign": {"agree": 3, "disagree": 1}, "on_each_pair's_order": {"agree": 6, "disagree": 0}, "mean_difference": -81.0, "mean_absolute_difference_as_percent_of_the_mean_size": 178.1, "mean_absolute_difference_in_changes_between_members_as_percent_of_their_mean_size": 26.7}}}, {"quantity": "the α-PbO₂-type phase's energy over the rutile one's, in meV per formula unit", "methods_and_checks": ["DFT in VASP at 0 K, in small ordered cells, from structures that the learned potential PET-MAD proposed. Each functional has its own relaxations, but for HSE06, which is on the r²SCAN+rVV10 structures. Of the checks against measurements that bear on such cells, r²SCAN+rVV10 passed none and missed 1, as the members' records say. A doped cell is one arrangement in one shape of cell, either of which can decide the sign of a change. Every method here puts undoped anatase, brookite and α-PbO₂-type TiO₂ below rutile, though all three are measured to lie above it."], "members": [{"member": "P", "note": "The rutile cell is partly rebuilt, since its framework has 2 bonds that the ideal phase lacks. From some starts the learned potential relaxed the α-PbO₂-type cell into another structure, which it put about 175 meV per formula unit lower, so that cell is probably only metastable.", "r²SCAN+rVV10": 10.7, "PBEsol": 31.0, "LDA": 27.2, "HSE06": 14.9}, {"member": "Sb", "note": "As the cell repeats, its added Sb atoms form endless rows of sites under 4.7 Å apart.", "r²SCAN+rVV10": -33.4, "PBEsol": -32.1, "LDA": -40.6, "HSE06": -12.3}, {"member": "Ta", "note": "As the cell repeats, its added Ta atoms form endless rows of sites under 4.7 Å apart.", "r²SCAN+rVV10": -29.0, "PBEsol": -23.5, "LDA": -35.8, "HSE06": -8.3}, {"member": "V", "note": "As the cell repeats, its added V atoms form endless rows of sites under 4.7 Å apart.", "r²SCAN+rVV10": -13.1, "PBEsol": -2.9, "LDA": -18.3, "HSE06": 24.7}], "agreement": {"margin": 1.5, "all methods": {"on_each_member's_sign": {"agree": 3, "disagree": 1}, "on_each_pair's_order": {"agree": 5, "disagree": 1}}, "PBEsol against r²SCAN+rVV10": {"on_each_member's_sign": {"agree": 4, "disagree": 0}, "on_each_pair's_order": {"agree": 6, "disagree": 0}, "mean_difference": 9.32, "mean_absolute_difference_as_percent_of_the_mean_size": 43.3, "mean_absolute_difference_in_changes_between_members_as_percent_of_their_mean_size": 41.6}, "LDA against r²SCAN+rVV10": {"on_each_member's_sign": {"agree": 4, "disagree": 0}, "on_each_pair's_order": {"agree": 6, "disagree": 0}, "mean_difference": -0.675, "mean_absolute_difference_as_percent_of_the_mean_size": 41.4, "mean_absolute_difference_in_changes_between_members_as_percent_of_their_mean_size": 49.1}, "HSE06 against r²SCAN+rVV10": {"on_each_member's_sign": {"agree": 3, "disagree": 1}, "on_each_pair's_order": {"agree": 5, "disagree": 1}, "mean_difference": 20.9, "mean_absolute_difference_as_percent_of_the_mean_size": 97.2, "mean_absolute_difference_in_changes_between_members_as_percent_of_their_mean_size": 68.3}}}]}